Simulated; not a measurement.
{"formula": "BiCoO(AsO4)", "space_group": "P-1", "property": "surface energy and band edges", "of": {"face": "(0 1 0)", "termination": "half a plane of O, with Co at 0.77 Å beneath it as cut"}, "method": {"name": "r²SCAN+U (U = 2.3 eV on Co) on a slab, with HSE06 for the band edges that are marked so", "program": "dft", "known_error": "Magnets with a gap are untested, and on ten faces of other crystals ionisation energies were on average 0.8 eV too low in r²SCAN and 0.4 eV off in HSE06, and up to 1.7 and 1.1 too low. No slab in those tests had a U."}, "notes": ["The slab was started in the crystal's magnetic order, and no other was tried at the face.", "The band edges are the crystal's own, and leave out the face's states in the gap.", "The moments are sizes, for each element's outermost atoms, however deep those lie. Each is within a sphere whose radius is about 0.4 of its atom's shortest bond, so a change in that bond at the face changes the value by that alone.", "The cut leaves half of one plane on each side, and a face that ends in a whole plane can have very different values.", "The cut breaks 11.6 Co–O (2.10 to 2.20 Å) and 5.8 Bi–O (2.27 Å) bonds per nm², for the two new faces together.", "The slab is bare and stoichiometric. A learned potential (PET-OMat) chose its cut and starting positions, from which r²SCAN+U relaxed it, with its middle held. A reconstruction may have been missed.", "The remaining notes are on the crystal's structure and ground state.", "In our tests on oxides, the gap in r²SCAN with a U missed measured ones by 0.5 eV on average, and was about as often too wide as too narrow.", "With spin–orbit coupling a gap in r²SCAN+U is usually too narrow, so it needn't be nearer the real one than the gap without.", "r²SCAN+U can choose the wrong magnetic order, or give one to a crystal that really has none."], "caution": "Some of these results are doubtful; see the notes after them.", "values": {"surface_energy_J_per_m2": 0.8, "ionisation_energy_eV": 6.78, "electron_affinity_eV": 3.46, "ionisation_energy_hse06_eV": 7.22, "electron_affinity_hse06_eV": 3.19, "gap_at_face_eV": 2.97, "filled_surface_states_above_valence_top_eV": 0.13, "empty_surface_states_below_conduction_bottom_eV": 0.23, "tensile_surface_stress_averaged_over_directions_N_per_m": -0.5, "outer_atoms_move_out_from_slab_middle_A": {"O": 0.06}, "moment_within_spheres_of_topmost_atoms_μB": {"Co": 2.45}, "their_moment_within_spheres_in_the_crystal_μB": {"Co": 2.6}}, "structure": {"cell": {"a": 5.266, "b": 6.844, "c": 6.865, "alpha": 110.08, "beta": 108.23, "gamma": 96.34}, "sites": [["Bi", "2i", 0.0892, 0.2609, 0.0271], ["Co", "2i", 0.3343, 0.8721, 0.7292], ["As", "2i", 0.3456, 0.3164, 0.6113], ["O", "2i", 0.0855, 0.2782, 0.3713], ["O", "2i", 0.2282, 0.1579, 0.7243], ["O", "2i", 0.2689, 1.0047, 0.0455], ["O", "2i", 0.3673, 0.7445, 0.4237], ["O", "2i", 0.4271, 0.5794, 0.7903]], "relaxed_in": "r²SCAN+U (U = 2.3 eV on Co)", "starting_structure": "a calculated one from the Materials Project", "slab": {"atoms": 96, "thickness_A": 18.7, "surface_cell": {"a": 5.27, "b": 13.08, "gamma": 94.3}}}, "ground_state": {"method": "r²SCAN+U", "program": "dft", "energy_above_hull_meV_per_atom": 0, "magnetic_order": "antiferromagnetic"}, "notes_on_the_results": {"notes": ["Relaxing moves O atoms by up to 1.0 Å, so the values are of a face that has rearranged, and may no longer end as it was cut.", "In HSE06 the crystal and the slab may have their open shells in different states, so its band edges are less sure.", "In the slab's middle, the orbitals that have a U started from the crystal's own filling. Near its faces they went on from a thinner slab's, which had started from that too. The free atoms were slightly shaken. Some or all of the outer Co ions ended in another filling than the crystal's. The outer ions' other fillings weren't searched, and one may lie lower.", "The values leave out spin–orbit coupling, which takes the crystal's gap from 3.32 to 3.09 eV, and can move both band edges.", "Another cut of this face, which the learned potential puts about as low or lower, wasn't calculated to the end or failed a check.", "The remaining notes are on the crystal's structure and ground state.", "The ground state's band edges weren't searched for again with spin–orbit coupling, so its gap with that may be too wide."]}, "run_times": {"this_property": ["The learned potential PET-OMat, first guess at the structure, which DFT may not use (32 atoms): 12 s on 4 vCPUs (AMD EPYC).", "The learned potential PET-OMat, screening and relaxations of candidate slabs, 4 runs: from 2.1 min (at most 96 atoms, 1 face) to 9.1 min (at most 96 atoms, 10 faces) on 16 vCPUs (AMD EPYC), summing to 22 min.", "r²SCAN+U relaxation in a fixed cell, 9 runs (spin-polarised): from 95 s (32 atoms, 30 k-points, 6 steps) to 15 min (160 atoms, 6 k-points, cell with vacuum, 6 steps) on 16 vCPUs (AMD EPYC), summing to 51 min.", "r²SCAN+U single point, 11 runs (spin-polarised): from 19 s (32 atoms, 32 k-points) to 5.6 min (160 atoms, 6 k-points, cell with vacuum) on 16 vCPUs (AMD EPYC), summing to 16 min.", "r²SCAN+U single point with band energies, 4 runs (spin-polarised): from 11 s (32 atoms, 16 k-points, bands at 1 k-point) to 24 min (160 atoms, 6 k-points, bands at 17 k-points, cell with vacuum) on 16 vCPUs, summing to 30 min.", "HSE06 single point with band energies (32 atoms, 16 k-points, bands at 5 k-points, spin-polarised): 1.8 min on 16 vCPUs (AMD EPYC).", "HSE06 single point, unfinished (96 atoms, 4 k-points, spin-polarised, cell with vacuum): 5.0 h on 32 vCPUs (AMD EPYC).", "HSE06 single point (64 atoms, 3 k-points, spin-polarised, cell with vacuum): 2.8 h on 16 vCPUs (AMD EPYC).", "Together these used 237 vCPU-hours.", "These runs were for 4 cuts of its faces together."]}}